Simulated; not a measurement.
{"material": "amorphous Hf₈₇Si₁₃ oxynitride with 7% N", "nominal_atomic_percent": {"Hf": 29.67, "N": 4.61, "O": 61.29, "Si": 4.43}, "how_its_cells_were_made": "The learned potential PET-MAD-S 1.6 cooled 6 melts of about 99 atoms (starting temperature 4100 to 4500 K) at 91 to 99 K/ps, with its pressure corrected to DFT's, to 45% of their starting temperature, and then to 300 K in a few ps. VASP, in r²SCAN+rVV10 without spin, then relaxed each glass's atoms and volume at 0 K. Springs kept the hot anions from pairing. So fast a quench leaves more disorder than a real glass has, and the composition may really crystallise or unmix.", "cell": "Number 1 of 6. One cell's values scatter about the glass's.", "atoms_in_the_cell": {"Hf": 29, "N": 4, "O": 60, "Si": 4}, "structure": {"method": "A learned potential's quench, last relaxed in r²SCAN+rVV10 by our DFT code.", "cubic_cell_side_angstrom": 10.504, "positions_angstrom": {"Hf": [[6.18, 3.85, 3.35], [2.7, 0.67, 6.73], [7.62, 7.72, 2.59], [0.57, 8.07, 1.38], [1.1, 4.49, 1.0], [8.64, 5.02, 0.3], [6.72, 6.42, 5.52], [4.34, 3.74, 6.03], [6.56, 2.36, 0.34], [0.72, 2.78, 8.62], [9.11, 2.77, 2.66], [4.46, 9.06, 0.96], [9.24, 0.54, 7.5], [4.86, 6.83, 8.1], [6.64, 1.42, 5.63], [2.17, 8.73, 8.83], [1.83, 8.61, 4.48], [3.56, 6.06, 3.42], [9.54, 5.7, 4.18], [1.24, 0.76, 1.69], [1.68, 3.24, 4.03], [8.29, 10.01, 0.55], [8.99, 7.83, 9.03], [4.92, 9.08, 5.03], [5.77, 9.87, 8.24], [4.33, 0.9, 3.14], [3.53, 1.45, 9.84], [1.87, 5.79, 6.72], [7.88, 4.22, 7.64]], "N": [[0.46, 6.93, 5.61], [3.85, 4.88, 7.67], [5.63, 8.2, 6.77], [5.2, 5.14, 4.77]], "O": [[0.72, 1.1, 7.39], [2.66, 2.45, 5.63], [1.53, 1.54, 10.27], [4.88, 0.43, 6.6], [2.76, 7.06, 8.03], [6.28, 3.17, 6.75], [3.45, 10.38, 8.63], [4.78, 3.09, 9.83], [6.92, 6.3, 0.94], [5.99, 0.13, 4.25], [6.48, 5.79, 7.5], [7.19, 0.64, 7.48], [0.6, 2.72, 2.01], [3.48, 7.49, 4.96], [3.47, 0.46, 1.15], [8.38, 9.62, 2.98], [8.17, 1.42, 1.22], [0.84, 4.47, 7.59], [10.33, 9.37, 4.87], [9.14, 0.22, 9.37], [1.89, 7.12, 2.98], [5.46, 2.2, 2.01], [2.43, 8.62, 0.39], [8.92, 7.96, 0.58], [7.56, 5.68, 3.57], [4.41, 7.11, 1.64], [7.49, 3.76, 1.65], [5.05, 2.46, 4.5], [6.11, 7.76, 3.99], [10.15, 3.71, 10.2], [1.42, 9.54, 2.78], [9.21, 2.64, 7.74], [2.6, 4.88, 5.07], [8.41, 5.15, 5.92], [6.53, 9.03, 1.32], [1.88, 9.29, 6.82], [9.67, 4.75, 2.15], [2.38, 4.54, 2.61], [10.3, 10.0, 1.04], [10.31, 3.79, 4.37], [0.36, 8.32, 9.35], [2.49, 1.64, 3.15], [8.76, 5.87, 8.9], [0.41, 6.22, 0.5], [2.83, 2.35, 8.17], [3.13, 10.26, 4.87], [10.12, 1.05, 3.38], [9.67, 7.28, 2.87], [8.43, 7.6, 5.11], [5.65, 0.62, 10.02], [4.94, 4.82, 2.03], [9.36, 8.83, 7.21], [7.41, 3.79, 9.65], [4.29, 9.37, 2.91], [7.68, 2.67, 4.12], [4.74, 8.34, 9.45], [2.45, 4.2, 10.04], [7.35, 8.94, 9.19], [8.52, 0.48, 5.39], [4.77, 5.62, 9.97]], "Si": [[9.27, 10.38, 4.07], [9.78, 8.11, 5.82], [5.34, 5.96, 0.97], [3.87, 4.34, 9.26]]}}, "density": {"method": "The volume that VASP's r²SCAN+rVV10 gave after the learned potential's quench.", "known_error": "It was 4% from the measured density (root mean square) in 45 oxide glasses and dense films.", "g_per_cm3": 9.03}, "thermal_conductivity": {"method": "Calculated by the harmonic theory of Allen and Feldman, in r²SCAN+rVV10 without spin, by our plane-wave PAW DFT code. That relaxed the cell's atoms again at its volume, to 0.003 eV/Å, and found its force constants by perturbation theory, at 500 eV and Γ. They were interpolated to 4×4×4 wavevectors, with the long-ranged forces of the Born charges. A mode's diffusivity sums its couplings to the others by the heat flux, and we gave that sum's delta function a Gaussian's standard deviation of 1.2 meV, which is four spacings of the lower half of the modes. The modes have Bose–Einstein statistics, and the structure is frozen at every temperature. Anharmonicity, the long free paths of sound waves, any electrons' heat and a film's interfaces are left out.", "known_error": "It usually reads low, and it failed its check on films. For about 55 bulk oxide glasses at room temperature, it gave a median 0.8 of the measured value, and 0.65 to 1.1 for eight in ten. About a quarter of those were measured as diffusivities, which we multiplied by our own heat capacities. For 19 oxide and nitride films the median was 0.8 too, but that range was 0.5 to 1.6, and it predicted the changes between one laboratory's films no better than assuming none. In–Zn and In–Ga–Zn oxides read 0.45 to 0.75, and no oxide of Hf or Zr could be checked. Other temperatures are nearly unchecked, and the cold values can be much lower still, as Si₃N₄'s was at 100 K.", "at_300_k_w_per_m_k": 0.865, "along_x_y_and_z_at_300_k_w_per_m_k": [0.862, 0.895, 0.838], "by_temperature_w_per_m_k": {"100 K": 0.419, "150 K": 0.582, "200 K": 0.707, "250 K": 0.799, "300 K": 0.865, "400 K": 0.95, "500 K": 0.997, "600 K": 1.03}}, "dielectric_response": {"method": "Perturbation theory in r²SCAN+rVV10 by our DFT code, on a shifted 2×2×2 mesh, with the ions' part from the harmonic modes at Γ. One soft mode can dominate that part in a cell.", "known_error": "These weren't themselves checked against measurements. In 356 oxide cells both constants were a median 2% above those of a method in VASP, whose static constant erred by about 25% against measured oxides. That one was 1.6 to 1.8 times too high for five of nine films with much La or Zr, and only 0.4 to 0.6 of the four highest measured constants, those of Nb₂O₅, SrTa₂O₆, LaLuO₃ and a bismuth borate.", "electronic_dielectric_constant": 4.45, "static_dielectric_constant": 23.0, "mean_born_charges_e": {"Hf": 5.01, "N": -2.95, "O": -2.47, "Si": 3.66}}, "run_times": ["r²SCAN+rVV10 relaxation, perturbation theory with a field and Allen–Feldman sums in our DFT code (97 atoms): 731 s on 16 vCPUs (Intel Xeon)."]}